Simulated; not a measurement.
{"material": "amorphous Ta₀.₆Sc₀.₄O₂.₁ on GaN", "family": "amorphous insulators on GaN and silicon carbide", "design": {"channel": "GaN", "host": "Ta", "guest": "Sc", "share": 0.4, "nitrogen": 0}, "what": "one periodic stack of amorphous Ta₀.₆Sc₀.₄O₂.₁ and GaN(0001), with two interfaces", "formula": "Ga120Sc14Ta20H18N120O80", "method": "Quenched from the melt with the learned potential PET-MAD, and partly relaxed in r²SCAN with the channel's inner planes held. The barriers use this stack's line-up, HSE06 edges for the channel, and dielectric-dependent PBE0 edges for the vibrating glass. The channel is two mirrored halves, whose backs are capped with hydrogen and face each other across a gap.", "check_against_measurements": {"summary": "Barriers for holes were compared with 18 photoemission values from three groups, mostly of simple oxides on GaN. A change of insulator within one group's values was 0.63 eV off, against 1.03 eV for predicting no change, but among the metal oxides alone it was hardly better than predicting no change. Barriers for electrons failed the same check (1.6 eV off, no better than no change), and oxynitrides, the interface's own dipole and the other properties are unchecked.", "properties": {"barrier for holes": {"bar": "missed, with an error in a change of 0.63 eV, where 0.5 was allowed and predicting no change gives 1.03", "least_change_taken_as_resolved": "0.65 eV"}}, "failed": {"barrier for electrons": "an error in a change of 1.63 eV, against a bar of 0.50 and 1.60 for predicting no change"}}, "known_limit": "Against 12 measured cases on GaN and SiC, ten of this method's conduction edges were within about 0.8 eV, as often high as low. MgO's was about 3 eV too low, and that of an oxide of Al and Ti 1.5 eV too high. So a change in the barrier for electrons between insulators was no better than predicting none.", "caveats": ["By our own rule, a cell is partly crystallised if its cations' strongest Bragg peak is over half a perfect crystal's. Glassy ones have 0.15 to 0.4 of it, and some lie between.", "The hybrid's gaps of these glasses can miss those of real films by about 2 eV either way. Silica's is 9.9 eV against a measured 8.9 (Afanas'ev and Stesmans, 2000), and MgO's barriers on GaN are 2.3 eV for holes and 0.1 for electrons, against a measured 1.2 and 2.8 (Supardan and colleagues, 2019)."], "against_photoemission": "This very pair wasn't compared. In the check's Ta₂O₅ on GaN, the insulator's conduction edge over the channel's valence edge is 0.78 eV above one group's measured value, and the barrier for holes is 0.44 eV above one group's measured value. This design may miss by another amount.", "quench_ps": 14.1, "partly_crystallised": false, "strongest_bragg_peak_of_the_cations": 0.21, "barriers_ev": {"electrons": 2.503, "holes": 0.229}, "r2scan_gap_at_one_k_point_ev": 1.893, "largest_force_left_ev_angstrom": 0.13, "structure_from_learned_potential": {"lattice_angstrom": [[9.567, 5.524, 0.0], [-9.567, 5.524, 0.0], [0.0, 0.0, 46.961]], "sites_fractional": [["Ga", 0.0015, 0.5019, 0.5971], ["Ga", 0.1683, 0.8376, 0.6], ["Ga", 0.0, 0.9996, 0.5961], ["Ga", 0.1707, 0.3399, 0.5983], ["Ga", 0.3351, 0.6668, 0.5972], ["Ga", 0.3347, 0.1673, 0.59], ["Ga", 0.5016, 0.5044, 0.5986], ["Ga", 0.6694, 0.8403, 0.5988], ["Ga", 0.503, 0.0042, 0.5968], ["Ga", 0.6701, 0.3379, 0.5971], ["Ga", 0.8365, 0.6692, 0.5971], ["Ga", 0.8368, 0.1693, 0.5968], ["N", 0.169, 0.6708, 0.5848], ["N", 0.3355, 0.0014, 0.583], ["N", 0.1682, 0.1705, 0.5843], ["N", 0.3362, 0.5011, 0.5832], ["N", 0.5016, 0.8358, 0.5838], ["N", 0.5019, 0.3372, 0.5838], ["N", 0.6683, 0.6712, 0.5853], ["N", 0.8344, 0.0023, 0.583], ["N", 0.6704, 0.1716, 0.5835], ["N", 0.8348, 0.5018, 0.5831], ["N", 0.0026, 0.8352, 0.5836], ["N", 0.0037, 0.3356, 0.5837], ["Ga", 0.1671, 0.6674, 0.5428], ["Ga", 0.3333, 0.9978, 0.5413], ["Ga", 0.1651, 0.1675, 0.5415], ["Ga", 0.3337, 0.5002, 0.5421], ["Ga", 0.5006, 0.8333, 0.5424], ["Ga", 0.5022, 0.3358, 0.5414], ["Ga", 0.6671, 0.6679, 0.5429], ["Ga", 0.8325, 0.9999, 0.5419], ["Ga", 0.6674, 0.1673, 0.5421], ["Ga", 0.8339, 0.5003, 0.5419], ["Ga", 0.0007, 0.8331, 0.5423], ["Ga", 0.0004, 0.3337, 0.5422], ["N", 0.0, 0.5, 0.5285], ["N", 0.1667, 0.8333, 0.5285], ["N", 0.0, 0.0, 0.5285], ["N", 0.1667, 0.3333, 0.5285], ["N", 0.3333, 0.6667, 0.5285], ["N", 0.3333, 0.1667, 0.5285], ["N", 0.5, 0.5, 0.5285], ["N", 0.6667, 0.8333, 0.5285], ["N", 0.5, 0.0, 0.5285], ["N", 0.6667, 0.3333, 0.5285], ["N", 0.8333, 0.6667, 0.5285], ["N", 0.8333, 0.1667, 0.5285], ["Ga", 0.0, 0.5, 0.4869], ["Ga", 0.1667, 0.8333, 0.4869], ["Ga", 0.0, 0.0, 0.4869], ["Ga", 0.1667, 0.3333, 0.4869], ["Ga", 0.3333, 0.6667, 0.4869], ["Ga", 0.3333, 0.1667, 0.4869], ["Ga", 0.5, 0.5, 0.4869], ["Ga", 0.6667, 0.8333, 0.4869], ["Ga", 0.5, 0.0, 0.4869], ["Ga", 0.6667, 0.3333, 0.4869], ["Ga", 0.8333, 0.6667, 0.4869], ["Ga", 0.8333, 0.1667, 0.4869], ["N", 0.1667, 0.6667, 0.4732], ["N", 0.3333, 1.0, 0.4732], ["N", 0.1667, 0.1667, 0.4732], ["N", 0.3333, 0.5, 0.4732], ["N", 0.5, 0.8333, 0.4732], ["N", 0.5, 0.3333, 0.4732], ["N", 0.6667, 0.6667, 0.4732], ["N", 0.8333, 1.0, 0.4732], ["N", 0.6667, 0.1667, 0.4732], ["N", 0.8333, 0.5, 0.4732], ["N", 0.0, 0.8333, 0.4732], ["N", 1.0, 0.3333, 0.4732], ["Ga", 0.1667, 0.6667, 0.4315], ["Ga", 0.3333, 1.0, 0.4315], ["Ga", 0.1667, 0.1667, 0.4315], ["Ga", 0.3333, 0.5, 0.4315], ["Ga", 0.5, 0.8333, 0.4315], ["Ga", 0.5, 0.3333, 0.4315], ["Ga", 0.6667, 0.6667, 0.4315], ["Ga", 0.8333, 1.0, 0.4315], ["Ga", 0.6667, 0.1667, 0.4315], ["Ga", 0.8333, 0.5, 0.4315], ["Ga", 0.0, 0.8333, 0.4315], ["Ga", 1.0, 0.3333, 0.4315], ["N", 0.0, 0.5, 0.4179], ["N", 0.1667, 0.8333, 0.4179], ["N", 0.0, 0.0, 0.4179], ["N", 0.1667, 0.3333, 0.4179], ["N", 0.3333, 0.6667, 0.4179], ["N", 0.3333, 0.1667, 0.4179], ["N", 0.5, 0.5, 0.4179], ["N", 0.6667, 0.8333, 0.4179], ["N", 0.5, 0.0, 0.4179], ["N", 0.6667, 0.3333, 0.4179], ["N", 0.8333, 0.6667, 0.4179], ["N", 0.8333, 0.1667, 0.4179], ["Ga", 0.0, 0.5, 0.3762], ["Ga", 0.1667, 0.8333, 0.3762], ["Ga", 0.0, 0.0, 0.3762], ["Ga", 0.1667, 0.3333, 0.3762], ["Ga", 0.3333, 0.6667, 0.3762], ["Ga", 0.3333, 0.1667, 0.3762], ["Ga", 0.5, 0.5, 0.3762], ["Ga", 0.6667, 0.8333, 0.3762], ["Ga", 0.5, 0.0, 0.3762], ["Ga", 0.6667, 0.3333, 0.3762], ["Ga", 0.8333, 0.6667, 0.3762], ["Ga", 0.8333, 0.1667, 0.3762], ["N", 0.1667, 0.6667, 0.3626], ["N", 0.3333, 1.0, 0.3626], ["N", 0.1667, 0.1667, 0.3626], ["N", 0.3333, 0.5, 0.3626], ["N", 0.5, 0.8333, 0.3626], ["N", 0.5, 0.3333, 0.3626], ["N", 0.6667, 0.6667, 0.3626], ["N", 0.8333, 1.0, 0.3626], ["N", 0.6667, 0.1667, 0.3626], ["N", 0.8333, 0.5, 0.3626], ["N", 0.0, 0.8333, 0.3626], ["N", 1.0, 0.3333, 0.3626], ["H", 0.3333, 1.0, 0.3409], ["H", 0.1667, 0.1667, 0.3409], ["H", 0.3333, 0.5, 0.3409], ["H", 0.5, 0.8333, 0.3409], ["H", 0.6667, 0.6667, 0.3409], ["H", 0.6667, 0.1667, 0.3409], ["H", 0.8333, 0.5, 0.3409], ["H", 0.0, 0.8333, 0.3409], ["H", 1.0, 0.3333, 0.3409], ["Ga", 0.9996, 0.5034, 0.0001], ["Ga", 0.1637, 0.8316, 0.0028], ["Ga", 0.0007, 0.9978, 0.9994], ["Ga", 0.168, 0.3425, 0.9946], ["Ga", 0.3368, 0.6686, 1.0], ["Ga", 0.3286, 0.1635, 0.0014], ["Ga", 0.4937, 0.4949, 0.0018], ["Ga", 0.6643, 0.8306, 0.0023], ["Ga", 0.4929, 0.9954, 0.0012], ["Ga", 0.6639, 0.3372, 0.9982], ["Ga", 0.8305, 0.6669, 0.002], ["Ga", 0.8315, 0.1661, 0.0068], ["N", 0.1687, 0.6655, 0.0141], ["N", 0.3304, 0.9999, 0.0152], ["N", 0.1626, 0.1715, 0.0113], ["N", 0.3284, 0.4985, 0.0139], ["N", 0.5016, 0.835, 0.0151], ["N", 0.4972, 0.329, 0.0145], ["N", 0.6612, 0.6627, 0.0144], ["N", 0.8341, 0.9999, 0.0139], ["N", 0.6635, 0.1676, 0.0121], ["N", 0.8301, 0.4984, 0.0137], ["N", 0.9971, 0.8339, 0.0153], ["N", 0.9994, 0.3341, 0.0125], ["Ga", 0.1677, 0.6665, 0.0555], ["Ga", 0.3329, 0.0002, 0.0561], ["Ga", 0.1661, 0.1683, 0.0542], ["Ga", 0.3321, 0.4995, 0.055], ["Ga", 0.4996, 0.8328, 0.0559], ["Ga", 0.4999, 0.3328, 0.0556], ["Ga", 0.6657, 0.6655, 0.0559], ["Ga", 0.8339, 0.9986, 0.0562], ["Ga", 0.6646, 0.1672, 0.0556], ["Ga", 0.8327, 0.4994, 0.0552], ["Ga", 0.9998, 0.8337, 0.0561], ["Ga", 0.003, 0.3356, 0.0552], ["N", 0.0, 0.5, 0.0689], ["N", 0.1667, 0.8333, 0.0689], ["N", 0.0, 0.0, 0.0689], ["N", 0.1667, 0.3333, 0.0689], ["N", 0.3333, 0.6667, 0.0689], ["N", 0.3333, 0.1667, 0.0689], ["N", 0.5, 0.5, 0.0689], ["N", 0.6667, 0.8333, 0.0689], ["N", 0.5, 0.0, 0.0689], ["N", 0.6667, 0.3333, 0.0689], ["N", 0.8333, 0.6667, 0.0689], ["N", 0.8333, 0.1667, 0.0689], ["Ga", 0.0, 0.5, 0.1106], ["Ga", 0.1667, 0.8333, 0.1106], ["Ga", 0.0, 0.0, 0.1106], ["Ga", 0.1667, 0.3333, 0.1106], ["Ga", 0.3333, 0.6667, 0.1106], ["Ga", 0.3333, 0.1667, 0.1106], ["Ga", 0.5, 0.5, 0.1106], ["Ga", 0.6667, 0.8333, 0.1106], ["Ga", 0.5, 0.0, 0.1106], ["Ga", 0.6667, 0.3333, 0.1106], ["Ga", 0.8333, 0.6667, 0.1106], ["Ga", 0.8333, 0.1667, 0.1106], ["N", 0.1667, 0.6667, 0.1242], ["N", 0.3333, 1.0, 0.1242], ["N", 0.1667, 0.1667, 0.1242], ["N", 0.3333, 0.5, 0.1242], ["N", 0.5, 0.8333, 0.1242], ["N", 0.5, 0.3333, 0.1242], ["N", 0.6667, 0.6667, 0.1242], ["N", 0.8333, 1.0, 0.1242], ["N", 0.6667, 0.1667, 0.1242], ["N", 0.8333, 0.5, 0.1242], ["N", 0.0, 0.8333, 0.1242], ["N", 1.0, 0.3333, 0.1242], ["Ga", 0.1667, 0.6667, 0.1659], ["Ga", 0.3333, 1.0, 0.1659], ["Ga", 0.1667, 0.1667, 0.1659], ["Ga", 0.3333, 0.5, 0.1659], ["Ga", 0.5, 0.8333, 0.1659], ["Ga", 0.5, 0.3333, 0.1659], ["Ga", 0.6667, 0.6667, 0.1659], ["Ga", 0.8333, 1.0, 0.1659], ["Ga", 0.6667, 0.1667, 0.1659], ["Ga", 0.8333, 0.5, 0.1659], ["Ga", 0.0, 0.8333, 0.1659], ["Ga", 1.0, 0.3333, 0.1659], ["N", 0.0, 0.5, 0.1795], ["N", 0.1667, 0.8333, 0.1795], ["N", 0.0, 0.0, 0.1795], ["N", 0.1667, 0.3333, 0.1795], ["N", 0.3333, 0.6667, 0.1795], ["N", 0.3333, 0.1667, 0.1795], ["N", 0.5, 0.5, 0.1795], ["N", 0.6667, 0.8333, 0.1795], ["N", 0.5, 0.0, 0.1795], ["N", 0.6667, 0.3333, 0.1795], ["N", 0.8333, 0.6667, 0.1795], ["N", 0.8333, 0.1667, 0.1795], ["Ga", 0.0, 0.5, 0.2212], ["Ga", 0.1667, 0.8333, 0.2212], ["Ga", 0.0, 0.0, 0.2212], ["Ga", 0.1667, 0.3333, 0.2212], ["Ga", 0.3333, 0.6667, 0.2212], ["Ga", 0.3333, 0.1667, 0.2212], ["Ga", 0.5, 0.5, 0.2212], ["Ga", 0.6667, 0.8333, 0.2212], ["Ga", 0.5, 0.0, 0.2212], ["Ga", 0.6667, 0.3333, 0.2212], ["Ga", 0.8333, 0.6667, 0.2212], ["Ga", 0.8333, 0.1667, 0.2212], ["N", 0.1667, 0.6667, 0.2348], ["N", 0.3333, 1.0, 0.2348], ["N", 0.1667, 0.1667, 0.2348], ["N", 0.3333, 0.5, 0.2348], ["N", 0.5, 0.8333, 0.2348], ["N", 0.5, 0.3333, 0.2348], ["N", 0.6667, 0.6667, 0.2348], ["N", 0.8333, 1.0, 0.2348], ["N", 0.6667, 0.1667, 0.2348], ["N", 0.8333, 0.5, 0.2348], ["N", 0.0, 0.8333, 0.2348], ["N", 1.0, 0.3333, 0.2348], ["H", 0.3333, 1.0, 0.2566], ["H", 0.1667, 0.1667, 0.2566], ["H", 0.3333, 0.5, 0.2566], ["H", 0.5, 0.8333, 0.2566], ["H", 0.6667, 0.6667, 0.2566], ["H", 0.6667, 0.1667, 0.2566], ["H", 0.8333, 0.5, 0.2566], ["H", 0.0, 0.8333, 0.2566], ["H", 1.0, 0.3333, 0.2566], ["O", 0.4004, 0.8658, 0.9118], ["Ta", 0.505, 0.6795, 0.8406], ["Sc", 0.6779, 0.1779, 0.6571], ["O", 0.1516, 0.8045, 0.9105], ["Ta", 0.3455, 0.5031, 0.6633], ["O", 0.988, 0.4869, 0.6363], ["O", 0.9243, 0.8069, 0.8575], ["O", 0.1827, 0.3675, 0.6374], ["O", 0.2507, 0.1159, 0.7893], ["O", 0.7537, 0.4972, 0.8605], ["O", 0.4431, 0.1404, 0.9144], ["O", 0.6222, 0.0149, 0.6847], ["O", 0.3407, 0.0646, 0.6944], ["O", 0.6368, 0.3443, 0.9591], ["O", 0.3929, 0.6193, 0.7484], ["O", 0.4597, 0.4052, 0.803], ["Ta", 0.5844, 0.3999, 0.8277], ["O", 0.2017, 0.6898, 0.7471], ["Ta", 0.4673, 0.3033, 0.9408], ["O", 0.8109, 0.9572, 0.7366], ["O", 0.9317, 0.2579, 0.908], ["O", 0.3639, 0.6591, 0.6356], ["O", 0.9377, 0.5336, 0.9077], ["Ta", 0.8038, 0.0934, 0.8929], ["Ta", 0.888, 0.551, 0.6621], ["O", 0.0959, 0.0243, 0.6888], ["O", 0.8678, 0.7253, 0.9117], ["Sc", 0.3221, 0.6769, 0.7147], ["Sc", 0.3637, 0.5214, 0.9326], ["O", 0.4565, 0.4485, 0.9638], ["O", 0.3671, 0.3395, 0.7413], ["Sc", 0.0983, 0.1738, 0.7814], ["O", 0.0025, 0.0337, 0.8133], ["O", 0.532, 0.7039, 0.9172], ["Ta", 0.0361, 0.6952, 0.7469], ["O", 0.665, 0.8462, 0.8492], ["Sc", 0.2668, 0.1818, 0.7124], ["O", 0.3642, 0.6895, 0.8612], ["Ta", 0.8307, 0.8384, 0.9389], ["O", 0.1032, 0.8618, 0.724], ["Sc", 0.5516, 0.3805, 0.6672], ["O", 0.1506, 0.8277, 0.9645], ["O", 0.9935, 0.5162, 0.9617], ["O", 0.4597, 0.9568, 0.9633], ["Ta", 0.4853, 0.0318, 0.7104], ["O", 0.54, 0.5372, 0.8493], ["Ta", 0.4822, 0.1016, 0.8769], ["O", 0.7284, 0.5045, 0.6873], ["Ta", 0.8685, 0.9175, 0.8376], ["O", 0.8432, 0.1715, 0.6366], ["O", 0.9448, 0.1581, 0.6838], ["Ta", 0.2429, 0.7338, 0.8835], ["O", 0.4616, 0.6677, 0.6847], ["O", 0.2196, 0.5784, 0.9087], ["O", 0.6822, 0.8766, 0.6384], ["O", 0.7424, 0.5144, 0.8051], ["Sc", 0.7532, 0.3594, 0.7158], ["O", 0.3525, 0.915, 0.7923], ["O", 0.079, 0.661, 0.8612], ["O", 0.658, 0.118, 0.8741], ["Ta", 0.9058, 0.6371, 0.8774], ["Sc", 0.0435, 0.4357, 0.9284], ["O", 0.9784, 0.971, 0.9601], ["Sc", 0.3031, 0.9502, 0.9381], ["O", 0.9882, 0.7095, 0.784], ["O", 0.5181, 0.0151, 0.6353], ["O", 0.6899, 0.1665, 0.734], ["O", 0.5508, 0.2272, 0.8073], ["Ta", 0.3981, 0.4707, 0.7684], ["O", 0.6116, 0.5767, 0.7637], ["Ta", 0.7849, 0.6692, 0.7803], ["O", 0.6614, 0.3382, 0.6366], ["Ta", 0.4008, 0.0966, 0.7838], ["O", 0.8331, 0.6857, 0.9634], ["O", 0.4475, 0.6632, 0.8033], ["O", 0.3257, 0.1466, 0.9613], ["O", 0.685, 0.8415, 0.9626], ["O", 0.0307, 0.6759, 0.6837], ["Sc", 0.99, 0.6755, 0.94], ["O", 0.8934, 0.5152, 0.7385], ["O", 0.7685, 0.7874, 0.8057], ["O", 0.9126, 0.1799, 0.7754], ["Sc", 0.1772, 0.8898, 0.6777], ["O", 0.0896, 0.0982, 0.7404], ["Sc", 0.0184, 0.342, 0.6639], ["O", 0.1944, 0.4869, 0.6871], ["O", 0.4144, 0.3847, 0.9129], ["O", 0.8466, 0.9554, 0.9092], ["O", 0.3392, 0.9312, 0.8644], ["O", 0.3657, 0.356, 0.6832], ["Ta", 0.5245, 0.8453, 0.9371], ["O", 0.1702, 0.3895, 0.9563], ["O", 0.8708, 0.7577, 0.7435], ["O", 0.6717, 0.0205, 0.9248], ["Ta", 0.8589, 0.9994, 0.6604], ["O", 0.9875, 0.009, 0.6347], ["O", 0.6233, 0.9498, 0.7835], ["Ta", 0.7531, 0.0624, 0.7568], ["O", 0.4349, 0.1157, 0.7441], ["O", 0.1866, 0.8755, 0.6369], ["Sc", 0.4241, 0.7968, 0.7743], ["O", 0.4894, 0.4851, 0.6378], ["O", 0.3893, 0.6824, 0.9623], ["Sc", 0.4919, 0.8429, 0.6589], ["O", 0.5842, 0.2316, 0.69], ["O", 0.4727, 0.8871, 0.735], ["O", 0.8602, 0.3649, 0.6811], ["O", 0.8503, 0.6532, 0.6355], ["O", 0.8311, 0.8627, 0.6872], ["O", 0.4892, 0.2498, 0.8586], ["Ta", 0.9623, 0.931, 0.72], ["O", 0.8905, 0.0751, 0.8599], ["O", 0.3489, 0.846, 0.6881], ["O", 0.2199, 0.3762, 0.7847]]}, "structure_after_r2scan": {"lattice_angstrom": [[9.567, 5.524, 0.0], [-9.567, 5.524, 0.0], [0.0, 0.0, 46.961]], "sites_fractional": [["Ga", 0.0007, 0.5014, 0.5979], ["Ga", 0.167, 0.8353, 0.6002], ["Ga", 0.9995, 0.9988, 0.596], ["Ga", 0.1698, 0.3392, 0.5982], ["Ga", 0.3349, 0.6653, 0.5974], ["Ga", 0.3343, 0.1669, 0.5905], ["Ga", 0.5006, 0.5025, 0.5984], ["Ga", 0.6692, 0.8397, 0.5988], ["Ga", 0.5026, 0.0028, 0.5972], ["Ga", 0.6696, 0.3361, 0.5972], ["Ga", 0.836, 0.6679, 0.5974], ["Ga", 0.8362, 0.1687, 0.597], ["N", 0.1685, 0.6688, 0.5849], ["N", 0.3345, 0.0003, 0.5834], ["N", 0.1678, 0.1699, 0.5841], ["N", 0.3359, 0.5001, 0.5831], ["N", 0.5013, 0.8347, 0.5839], ["N", 0.502, 0.3359, 0.5837], ["N", 0.6679, 0.6702, 0.5853], ["N", 0.8341, 0.0019, 0.583], ["N", 0.6696, 0.1701, 0.5835], ["N", 0.8344, 0.5007, 0.5832], ["N", 0.002, 0.8341, 0.5836], ["N", 0.003, 0.3357, 0.5838], ["Ga", 0.1669, 0.667, 0.5431], ["Ga", 0.3332, 0.9977, 0.5417], ["Ga", 0.1652, 0.1676, 0.5417], ["Ga", 0.3337, 0.5002, 0.5422], ["Ga", 0.5005, 0.8332, 0.5426], ["Ga", 0.5022, 0.3356, 0.5416], ["Ga", 0.6671, 0.6679, 0.5431], ["Ga", 0.8324, 0.9999, 0.5421], ["Ga", 0.6673, 0.1672, 0.5423], ["Ga", 0.834, 0.5002, 0.5422], ["Ga", 0.0005, 0.8328, 0.5425], ["Ga", 0.0002, 0.3339, 0.5425], ["N", 0.0, 0.5, 0.5285], ["N", 0.1667, 0.8333, 0.5285], ["N", 0.0, 0.0, 0.5285], ["N", 0.1667, 0.3333, 0.5285], ["N", 0.3333, 0.6667, 0.5285], ["N", 0.3333, 0.1667, 0.5285], ["N", 0.5, 0.5, 0.5285], ["N", 0.6667, 0.8333, 0.5285], ["N", 0.5, 0.0, 0.5285], ["N", 0.6667, 0.3333, 0.5285], ["N", 0.8333, 0.6667, 0.5285], ["N", 0.8333, 0.1667, 0.5285], ["Ga", 0.0, 0.5, 0.4869], ["Ga", 0.1667, 0.8333, 0.4869], ["Ga", 0.0, 0.0, 0.4869], ["Ga", 0.1667, 0.3333, 0.4869], ["Ga", 0.3333, 0.6667, 0.4869], ["Ga", 0.3333, 0.1667, 0.4869], ["Ga", 0.5, 0.5, 0.4869], ["Ga", 0.6667, 0.8333, 0.4869], ["Ga", 0.5, 0.0, 0.4869], ["Ga", 0.6667, 0.3333, 0.4869], ["Ga", 0.8333, 0.6667, 0.4869], ["Ga", 0.8333, 0.1667, 0.4869], ["N", 0.1667, 0.6667, 0.4732], ["N", 0.3333, 1.0, 0.4732], ["N", 0.1667, 0.1667, 0.4732], ["N", 0.3333, 0.5, 0.4732], ["N", 0.5, 0.8333, 0.4732], ["N", 0.5, 0.3333, 0.4732], ["N", 0.6667, 0.6667, 0.4732], ["N", 0.8333, 1.0, 0.4732], ["N", 0.6667, 0.1667, 0.4732], ["N", 0.8333, 0.5, 0.4732], ["N", 0.0, 0.8333, 0.4732], ["N", 1.0, 0.3333, 0.4732], ["Ga", 0.1667, 0.6667, 0.4315], ["Ga", 0.3333, 1.0, 0.4315], ["Ga", 0.1667, 0.1667, 0.4315], ["Ga", 0.3333, 0.5, 0.4315], ["Ga", 0.5, 0.8333, 0.4315], ["Ga", 0.5, 0.3333, 0.4315], ["Ga", 0.6667, 0.6667, 0.4315], ["Ga", 0.8333, 1.0, 0.4315], ["Ga", 0.6667, 0.1667, 0.4315], ["Ga", 0.8333, 0.5, 0.4315], ["Ga", 0.0, 0.8333, 0.4315], ["Ga", 1.0, 0.3333, 0.4315], ["N", 0.0, 0.5, 0.4179], ["N", 0.1667, 0.8333, 0.4179], ["N", 0.0, 0.0, 0.4179], ["N", 0.1667, 0.3333, 0.4179], ["N", 0.3333, 0.6667, 0.4179], ["N", 0.3333, 0.1667, 0.4179], ["N", 0.5, 0.5, 0.4179], ["N", 0.6667, 0.8333, 0.4179], ["N", 0.5, 0.0, 0.4179], ["N", 0.6667, 0.3333, 0.4179], ["N", 0.8333, 0.6667, 0.4179], ["N", 0.8333, 0.1667, 0.4179], ["Ga", 0.0, 0.5, 0.3762], ["Ga", 0.1667, 0.8333, 0.3762], ["Ga", 0.0, 0.0, 0.3762], ["Ga", 0.1667, 0.3333, 0.3762], ["Ga", 0.3333, 0.6667, 0.3762], ["Ga", 0.3333, 0.1667, 0.3762], ["Ga", 0.5, 0.5, 0.3762], ["Ga", 0.6667, 0.8333, 0.3762], ["Ga", 0.5, 0.0, 0.3762], ["Ga", 0.6667, 0.3333, 0.3762], ["Ga", 0.8333, 0.6667, 0.3762], ["Ga", 0.8333, 0.1667, 0.3762], ["N", 0.1667, 0.6667, 0.3626], ["N", 0.3333, 1.0, 0.3626], ["N", 0.1667, 0.1667, 0.3626], ["N", 0.3333, 0.5, 0.3626], ["N", 0.5, 0.8333, 0.3626], ["N", 0.5, 0.3333, 0.3626], ["N", 0.6667, 0.6667, 0.3626], ["N", 0.8333, 1.0, 0.3626], ["N", 0.6667, 0.1667, 0.3626], ["N", 0.8333, 0.5, 0.3626], ["N", 0.0, 0.8333, 0.3626], ["N", 1.0, 0.3333, 0.3626], ["H", 0.3333, 1.0, 0.3409], ["H", 0.1667, 0.1667, 0.3409], ["H", 0.3333, 0.5, 0.3409], ["H", 0.5, 0.8333, 0.3409], ["H", 0.6667, 0.6667, 0.3409], ["H", 0.6667, 0.1667, 0.3409], ["H", 0.8333, 0.5, 0.3409], ["H", 0.0, 0.8333, 0.3409], ["H", 1.0, 0.3333, 0.3409], ["Ga", 1.0, 0.5019, 0.9996], ["Ga", 0.1639, 0.8305, 0.0022], ["Ga", 0.0013, 0.9969, 0.9991], ["Ga", 0.1689, 0.3418, 0.9943], ["Ga", 0.3377, 0.6678, 0.9993], ["Ga", 0.3294, 0.1631, 0.0009], ["Ga", 0.4942, 0.4938, 0.0011], ["Ga", 0.6649, 0.8293, 0.0017], ["Ga", 0.4935, 0.9944, 0.0005], ["Ga", 0.6642, 0.3366, 0.9976], ["Ga", 0.8318, 0.6662, 0.0017], ["Ga", 0.8322, 0.1656, 0.0063], ["N", 0.1694, 0.6647, 0.0138], ["N", 0.3311, 0.999, 0.0148], ["N", 0.1635, 0.1705, 0.0113], ["N", 0.3296, 0.4982, 0.0137], ["N", 0.5026, 0.8343, 0.0148], ["N", 0.4978, 0.3284, 0.0143], ["N", 0.6619, 0.6618, 0.0142], ["N", 0.8343, 0.999, 0.0136], ["N", 0.6639, 0.1669, 0.012], ["N", 0.8307, 0.4974, 0.0136], ["N", 0.9983, 0.8336, 0.0152], ["N", 0.0003, 0.3333, 0.0125], ["Ga", 0.1678, 0.6664, 0.0551], ["Ga", 0.3329, 0.0001, 0.0557], ["Ga", 0.1662, 0.1684, 0.0539], ["Ga", 0.3323, 0.4995, 0.0547], ["Ga", 0.4996, 0.8328, 0.0556], ["Ga", 0.4999, 0.3328, 0.0553], ["Ga", 0.6656, 0.6652, 0.0555], ["Ga", 0.8339, 0.9985, 0.0559], ["Ga", 0.6644, 0.1672, 0.0552], ["Ga", 0.8327, 0.4993, 0.0549], ["Ga", 0.9999, 0.8336, 0.0559], ["Ga", 0.003, 0.3355, 0.055], ["N", 0.0, 0.5, 0.0689], ["N", 0.1667, 0.8333, 0.0689], ["N", 0.0, 0.0, 0.0689], ["N", 0.1667, 0.3333, 0.0689], ["N", 0.3333, 0.6667, 0.0689], ["N", 0.3333, 0.1667, 0.0689], ["N", 0.5, 0.5, 0.0689], ["N", 0.6667, 0.8333, 0.0689], ["N", 0.5, 0.0, 0.0689], ["N", 0.6667, 0.3333, 0.0689], ["N", 0.8333, 0.6667, 0.0689], ["N", 0.8333, 0.1667, 0.0689], ["Ga", 0.0, 0.5, 0.1106], ["Ga", 0.1667, 0.8333, 0.1106], ["Ga", 0.0, 0.0, 0.1106], ["Ga", 0.1667, 0.3333, 0.1106], ["Ga", 0.3333, 0.6667, 0.1106], ["Ga", 0.3333, 0.1667, 0.1106], ["Ga", 0.5, 0.5, 0.1106], ["Ga", 0.6667, 0.8333, 0.1106], ["Ga", 0.5, 0.0, 0.1106], ["Ga", 0.6667, 0.3333, 0.1106], ["Ga", 0.8333, 0.6667, 0.1106], ["Ga", 0.8333, 0.1667, 0.1106], ["N", 0.1667, 0.6667, 0.1242], ["N", 0.3333, 1.0, 0.1242], ["N", 0.1667, 0.1667, 0.1242], ["N", 0.3333, 0.5, 0.1242], ["N", 0.5, 0.8333, 0.1242], ["N", 0.5, 0.3333, 0.1242], ["N", 0.6667, 0.6667, 0.1242], ["N", 0.8333, 1.0, 0.1242], ["N", 0.6667, 0.1667, 0.1242], ["N", 0.8333, 0.5, 0.1242], ["N", 0.0, 0.8333, 0.1242], ["N", 1.0, 0.3333, 0.1242], ["Ga", 0.1667, 0.6667, 0.1659], ["Ga", 0.3333, 1.0, 0.1659], ["Ga", 0.1667, 0.1667, 0.1659], ["Ga", 0.3333, 0.5, 0.1659], ["Ga", 0.5, 0.8333, 0.1659], ["Ga", 0.5, 0.3333, 0.1659], ["Ga", 0.6667, 0.6667, 0.1659], ["Ga", 0.8333, 1.0, 0.1659], ["Ga", 0.6667, 0.1667, 0.1659], ["Ga", 0.8333, 0.5, 0.1659], ["Ga", 0.0, 0.8333, 0.1659], ["Ga", 1.0, 0.3333, 0.1659], ["N", 0.0, 0.5, 0.1795], ["N", 0.1667, 0.8333, 0.1795], ["N", 0.0, 0.0, 0.1795], ["N", 0.1667, 0.3333, 0.1795], ["N", 0.3333, 0.6667, 0.1795], ["N", 0.3333, 0.1667, 0.1795], ["N", 0.5, 0.5, 0.1795], ["N", 0.6667, 0.8333, 0.1795], ["N", 0.5, 0.0, 0.1795], ["N", 0.6667, 0.3333, 0.1795], ["N", 0.8333, 0.6667, 0.1795], ["N", 0.8333, 0.1667, 0.1795], ["Ga", 0.0, 0.5, 0.2212], ["Ga", 0.1667, 0.8333, 0.2212], ["Ga", 0.0, 0.0, 0.2212], ["Ga", 0.1667, 0.3333, 0.2212], ["Ga", 0.3333, 0.6667, 0.2212], ["Ga", 0.3333, 0.1667, 0.2212], ["Ga", 0.5, 0.5, 0.2212], ["Ga", 0.6667, 0.8333, 0.2212], ["Ga", 0.5, 0.0, 0.2212], ["Ga", 0.6667, 0.3333, 0.2212], ["Ga", 0.8333, 0.6667, 0.2212], ["Ga", 0.8333, 0.1667, 0.2212], ["N", 0.1667, 0.6667, 0.2348], ["N", 0.3333, 1.0, 0.2348], ["N", 0.1667, 0.1667, 0.2348], ["N", 0.3333, 0.5, 0.2348], ["N", 0.5, 0.8333, 0.2348], ["N", 0.5, 0.3333, 0.2348], ["N", 0.6667, 0.6667, 0.2348], ["N", 0.8333, 1.0, 0.2348], ["N", 0.6667, 0.1667, 0.2348], ["N", 0.8333, 0.5, 0.2348], ["N", 0.0, 0.8333, 0.2348], ["N", 1.0, 0.3333, 0.2348], ["H", 0.3333, 1.0, 0.2566], ["H", 0.1667, 0.1667, 0.2566], ["H", 0.3333, 0.5, 0.2566], ["H", 0.5, 0.8333, 0.2566], ["H", 0.6667, 0.6667, 0.2566], ["H", 0.6667, 0.1667, 0.2566], ["H", 0.8333, 0.5, 0.2566], ["H", 0.0, 0.8333, 0.2566], ["H", 1.0, 0.3333, 0.2566], ["O", 0.4077, 0.8708, 0.9105], ["Ta", 0.5045, 0.6597, 0.8421], ["Sc", 0.6764, 0.1733, 0.6579], ["O", 0.1539, 0.7995, 0.91], ["Ta", 0.3427, 0.4968, 0.6633], ["O", 0.9842, 0.4873, 0.637], ["O", 0.9382, 0.8044, 0.8567], ["O", 0.1791, 0.366, 0.637], ["O", 0.2496, 0.1065, 0.79], ["O", 0.7621, 0.4963, 0.8591], ["O", 0.4418, 0.1366, 0.914], ["O", 0.618, 0.0096, 0.6853], ["O", 0.3415, 0.0602, 0.6924], ["O", 0.6345, 0.3383, 0.9588], ["O", 0.3928, 0.6209, 0.7507], ["O", 0.4669, 0.3947, 0.8018], ["Ta", 0.5896, 0.3873, 0.8267], ["O", 0.1572, 0.6362, 0.7373], ["Ta", 0.4656, 0.2978, 0.9399], ["O", 0.8162, 0.9723, 0.734], ["O", 0.9417, 0.2523, 0.9056], ["O", 0.3648, 0.6564, 0.6355], ["O", 0.9408, 0.5276, 0.9074], ["Ta", 0.8103, 0.0848, 0.8917], ["Ta", 0.8802, 0.5477, 0.663], ["O", 0.0973, 0.0224, 0.6885], ["O", 0.8696, 0.7187, 0.9115], ["Sc", 0.3254, 0.6724, 0.7155], ["Sc", 0.3625, 0.5182, 0.9325], ["O", 0.4577, 0.4459, 0.9634], ["O", 0.3588, 0.3377, 0.7417], ["Sc", 0.1067, 0.1755, 0.7816], ["O", 0.9955, 0.0267, 0.8112], ["O", 0.531, 0.7017, 0.9162], ["Ta", 0.0239, 0.6866, 0.7413], ["O", 0.6687, 0.8238, 0.8485], ["Sc", 0.2684, 0.1748, 0.7135], ["O", 0.364, 0.677, 0.8616], ["Ta", 0.8325, 0.8332, 0.9389], ["O", 0.1127, 0.871, 0.7249], ["Sc", 0.5429, 0.3685, 0.6667], ["O", 0.1509, 0.8238, 0.964], ["O", 0.9915, 0.5087, 0.9613], ["O", 0.4609, 0.9547, 0.9627], ["Ta", 0.4792, 0.0236, 0.7105], ["O", 0.5359, 0.5139, 0.8494], ["Ta", 0.4831, 0.0872, 0.8772], ["O", 0.7172, 0.4971, 0.6863], ["Ta", 0.8696, 0.901, 0.8354], ["O", 0.8414, 0.1717, 0.6364], ["O", 0.9425, 0.1562, 0.6832], ["Ta", 0.2472, 0.7298, 0.8827], ["O", 0.4613, 0.6616, 0.6844], ["O", 0.2215, 0.576, 0.9095], ["O", 0.6827, 0.8767, 0.6381], ["O", 0.7454, 0.4932, 0.8031], ["Sc", 0.7426, 0.355, 0.7167], ["O", 0.3579, 0.9048, 0.7909], ["O", 0.0833, 0.6524, 0.8608], ["O", 0.6573, 0.1013, 0.8741], ["Ta", 0.9119, 0.6343, 0.8767], ["Sc", 0.0422, 0.4292, 0.9273], ["O", 0.9789, 0.9687, 0.96], ["Sc", 0.3022, 0.9469, 0.9375], ["O", 0.0012, 0.7083, 0.7793], ["O", 0.5175, 0.0112, 0.6355], ["O", 0.6859, 0.1633, 0.7346], ["O", 0.5501, 0.2125, 0.8058], ["Ta", 0.4008, 0.4689, 0.7694], ["O", 0.6117, 0.5683, 0.7623], ["Ta", 0.7889, 0.6453, 0.7773], ["O", 0.6597, 0.3325, 0.6366], ["Ta", 0.3973, 0.0849, 0.7833], ["O", 0.8357, 0.6816, 0.9632], ["O", 0.4603, 0.6539, 0.8044], ["O", 0.324, 0.1436, 0.961], ["O", 0.685, 0.8344, 0.9622], ["O", 0.0119, 0.6727, 0.6875], ["Sc", 0.9912, 0.6692, 0.9394], ["O", 0.8415, 0.5174, 0.742], ["O", 0.7814, 0.7646, 0.8045], ["O", 0.9286, 0.1944, 0.7735], ["Sc", 0.1748, 0.8837, 0.6782], ["O", 0.0931, 0.1003, 0.7403], ["Sc", 0.0157, 0.3413, 0.6642], ["O", 0.193, 0.4815, 0.6865], ["O", 0.4113, 0.3806, 0.9127], ["O", 0.8517, 0.9477, 0.9086], ["O", 0.3393, 0.9207, 0.8628], ["O", 0.3605, 0.3475, 0.6827], ["Ta", 0.5269, 0.8444, 0.9364], ["O", 0.1696, 0.3854, 0.9562], ["O", 0.8685, 0.7644, 0.742], ["O", 0.6796, 0.0156, 0.9252], ["Ta", 0.8598, 0.9969, 0.6602], ["O", 0.9889, 0.0073, 0.6343], ["O", 0.6445, 0.9518, 0.784], ["Ta", 0.7656, 0.0736, 0.7569], ["O", 0.4275, 0.1124, 0.7432], ["O", 0.179, 0.8602, 0.6375], ["Sc", 0.4504, 0.8009, 0.7765], ["O", 0.4833, 0.475, 0.6371], ["O", 0.3913, 0.6809, 0.962], ["Sc", 0.4903, 0.8372, 0.6594], ["O", 0.5815, 0.2268, 0.6903], ["O", 0.4587, 0.8785, 0.7362], ["O", 0.858, 0.3658, 0.6822], ["O", 0.8464, 0.6491, 0.6356], ["O", 0.832, 0.861, 0.6865], ["O", 0.4998, 0.2361, 0.8577], ["Ta", 0.9634, 0.9348, 0.7199], ["O", 0.885, 0.059, 0.8583], ["O", 0.3465, 0.8393, 0.6882], ["O", 0.2279, 0.3768, 0.7877]]}, "definitions": "The barrier for holes is the channel's valence edge less the insulator's, and that for electrons is the insulator's conduction edge less the channel's. By our own rule, the glass's valence edge passes over one filled level for every 20 anions, which in oxides usually puts it 0.2 to 0.7 eV under the highest, and with nitrogen can put it further. Its conduction edge passes over up to as many empty levels that are spread over fewer than ten atoms.", "run_times": ["r²SCAN and HSE06 on the channel's crystal (4 atoms): 11 s on 16 vCPUs (Intel Xeon).", "melt, quench and vibrations of the glass with PET-MAD, 6 runs (99 atoms): 2,067 to 2,148 s each on 4 vCPUs (AMD EPYC).", "r²SCAN relaxation of the glass in the DFT code, 6 runs (99 atoms): 135 to 538 s each on 16 vCPUs (AMD EPYC, Intel Xeon).", "levels of the glass in the DFT code, once with HSE06 and twice with dielectric-dependent PBE0, 6 runs (99 atoms): 218 to 419 s each on 16 vCPUs (AMD EPYC).", "melt and quench of the insulator on the channel with PET-MAD, 10 runs (282 atoms): 587 to 1,859 s each on 16 vCPUs (AMD EPYC, Intel Xeon).", "r²SCAN relaxation of the stack in the DFT code, 10 runs (372 atoms): 340 to 882 s each on 16 vCPUs (AMD EPYC, Intel Xeon)."]}